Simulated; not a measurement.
{"formula": "Ca2Pd8As", "space_group": "Amm2", "property": "orbital make-up of the electronic states", "method": {"name": "r²SCAN, with Löwdin's projections of the states", "program": "our DFT code", "known_error": "In our tests on 61 crystals, our DFT code and VASP agreed within 0.05 eV on a centre and 1 point on a share nine times in ten, but another choice of orbitals often changes a share by 10 to 60% of itself, and typically moves a centre by 0.1 eV, or by 0.3 for an early metal's d and 0.7 for a metal's p."}, "notes": ["Our DFT code projects the states on free atoms' orbitals, made orthogonal by Löwdin's method, and our own script averages over energy, so counts and shares are approximate.", "A shell's centre is the mean energy of the middle 80% of its filled states, over all its element's atoms, and its marks are the means around their 10% and 90% points. Its count includes its share of the bonds, so a formally empty shell has one too.", "Energies are from the Fermi level, and states are counted down to −12 eV, or −17 for As 4s and As 4p. A shell may have gaps between its marks, so its centre is a mean and needn't be a level. Weight in a distant band can pull a mark far out, and the centre too.", "Densities of states are of both spins, and are converged to about 5%, except beside narrow peaks and in dips. Those at the Fermi level are averaged over about 0.1 eV, so beside a steep edge they take in its tail.", "The rest of the states lies in shells that aren't named, such as most elements' outer s, or in no orbital, as between the atoms. Most metals' empty p shells aren't projected on, so their neighbours' counts and shares take in part of that weight.", "The empty d shell of Ca is projected on for the shares, and not for the counts.", "The d shell of Ca is wide enough to take in part of the neighbours' states, so its weight at the Fermi level can be too high."], "values": {"filled_shells": {"Pd 4d": {"electrons_per_atom": 9.4, "centre_eV": -2.67, "lower_mark_eV": -4.5, "upper_mark_eV": -0.9}, "As 4s": {"electrons_per_atom": 1.6, "centre_eV": -12.14, "lower_mark_eV": -12.5, "upper_mark_eV": -6.3}, "As 4p": {"electrons_per_atom": 3.6, "centre_eV": -4.39, "lower_mark_eV": -6.0, "upper_mark_eV": -0.8}}, "states_at_the_fermi_level_per_eV_per_atom": 0.5, "mean_states_per_eV_per_atom_in_ranges_from_the_fermi_level": {"−1.5 to 0 eV": 1.13, "−0.3 to 0 eV": 0.61, "0 to 0.3 eV": 0.39, "0 to 1.5 eV": 0.36}, "shares_at_the_fermi_level_percent": {"Pd 4d": 69, "As 4p": 7, "Ca 3d": 5, "As 4s": 1, "the rest": 18}, "states_at_the_fermi_level_per_eV_per_atom_of_its_element": {"Ca 3d": 0.13, "Pd 4d": 0.47, "As 4s": 0.034, "As 4p": 0.4}}, "structure": {"cell": {"a": 4.332, "b": 17.491, "c": 5.331}, "sites": [["Ca", "4d", 0, 0.1232, 0], ["Pd", "2a", 0, 0, 0.4945], ["Pd", "2b", 0.5, 0, 0.1537], ["Pd", "4d", 0, 0.2058, 0.4982], ["Pd", "4e", 0.5, 0.1149, 0.49], ["Pd", "4e", 0.5, 0.2498, 0.7464], ["As", "2b", 0.5, 0, 0.7196]], "relaxed_in": "r²SCAN", "starting_structure": "a calculated one, made by putting other elements into a structure from the Materials Project or the Crystallography Open Database and relaxing it with the learned potential PET-OMat"}, "ground_state": {"method": "r²SCAN", "program": "our DFT code", "energy_above_hull_meV_per_atom": 40, "magnetic_order": "none"}, "notes_on_the_results": {"notes": ["Within 1.5 eV of the Fermi level the density of states, per eV and atom and averaged over about 0.1 eV, is highest (1.80) at −1.30 eV. Within 1.5 eV of the Fermi level it is lowest (0.29) at +1.20 eV."]}, "run_times": {"this_property": ["Our DFT code, r²SCAN single point with density of states, 2 runs (11 atoms, 392 k-points, 2,535-point k-mesh for the density of states): 90 to 96 s each on 16 vCPUs (AMD EPYC).", "Of these, the runs added for the analysis of the shells (methods run: r²SCAN) used 26 vCPU-minutes.", "Of these, the runs added for the analysis of the Fermi level (methods run: r²SCAN) used 24 vCPU-minutes.", "A calculation may also rest on runs that weren't added for it."]}}